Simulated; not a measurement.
{"formula": "Sr5TaN5", "space_group": "Pbcm", "property": "spin–orbit splittings at the band edges", "method": {"name": "r²SCAN with spin–orbit coupling", "program": "dft", "known_error": "In our tests on 11 semiconductors with no atom heavier than tellurium, r²SCAN's split-off energies were typically 5% under the measured ones (in Carrier and Wei, arXiv:cond-mat/0403409), while its gaps are usually too narrow, and its spin splittings have had only one test against measurement (Sakano et al., arXiv:1205.3005)."}, "notes": ["The bands, and so the gap, were made self-consistent with spin–orbit coupling, with no atom moved.", "The crystal has an inversion, which with time reversal keeps every level twofold, so no band's spins are split.", "Coordinates of k are in the reciprocal axes of the conventional cell.", "The remaining notes are on the crystal's structure and ground state.", "The gap in r²SCAN is typically 20 to 30% too narrow, by our tests."], "structure": {"cell": {"a": 6.455, "b": 17.897, "c": 7.287}, "sites": [["Sr", "4c", 0.0408, 0.25, 0], ["Sr", "4d", 0.1864, 0.0802, 0.25], ["Sr", "4d", 0.4955, 0.7346, 0.25], ["Sr", "8e", 0.2902, 0.5751, 0.0066], ["Ta", "4d", 0.2791, 0.4068, 0.25], ["N", "4d", 0.0021, 0.9484, 0.25], ["N", "4d", 0.1427, 0.676, 0.25], ["N", "4d", 0.4751, 0.4889, 0.25], ["N", "8e", 0.3517, 0.1539, 0.5321]], "relaxed_in": "r²SCAN", "starting_structure": "a guess, made by putting other elements into another crystal's structure, and relaxing or resizing it with learned potentials"}, "values": {"r²SCAN_gap_without_the_coupling_eV": 1.51, "r²SCAN_gap_with_the_coupling_eV": 1.51, "valence_top_at": "zone-boundary point k = (0.5, 0, 0)", "conduction_bottom_at": "Γ", "valence_spin_splitting_meV": 0, "valence_spin_splitting_coefficient_α_eV_Å": 0, "conduction_spin_splitting_meV": 0, "conduction_spin_splitting_coefficient_α_eV_Å": 0}, "ground_state": {"method": "r²SCAN", "program": "dft", "energy_above_hull_meV_per_atom": 0, "magnetic_order": "none"}, "notes_on_the_results": {"notes": ["Without the coupling, neither edge is a threefold level that lies clear of the other bands, so no split-off energy is given."]}, "run_times": {"this_property": ["r²SCAN+SOC single point with band energies (44 atoms, 12 k-points, with a search for the band edges over many further k-points): 43 s on 16 vCPUs (AMD EPYC)."]}}